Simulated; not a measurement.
{"material": "amorphous SiO₂/largely crystalline HfO₂ with an oxide layer of 50% Mg and 50% Nb", "family": "dipole layers between amorphous silica and largely crystalline hafnia", "design": {"dopant": "Nb", "codopant": "Mg", "share": 50}, "added_cations_1e14_per_cm2": {"Mg": 3.63, "Nb": 3.63}, "method": "Learned potentials made this structure. NEP89 quenched the two films, and PET-MAD relaxed them, and then, with every mass set to 25 u, melted the middle of the stack at 5000 K, held it at 3200 K for 4.5 ps, cooled it to 1400 K in 9 ps and then to 100 K, and relaxed it. r²SCAN at 500 eV (PAW, Γ point, dipole correction) then relaxed it for up to 12 steps, towards 0.12 eV/Å. Atoms tagged 0 stayed where the potentials put them, and those tagged 2 moved as one body. The undoped stacks' and crystalline oxides' values were calculated beforehand in the DFT code, with the same PAW files. A threshold shift is the vacuum step of a blank, which is the same stack with a layer of HfO₂, less this stack's.", "check_against_measurements": "This method missed its check: for six elements, differences between mean shifts were 0.32 V off, where 0.25 was allowed and predicting no change gives 0.44. That supports a large change's direction, and not its size. The other quantities are unchecked. No measured shift was compared for Nb.", "limits": "There is no silicon channel, gate metal or fixed charge, and the layer was put at the interface by hand. The potentials have no explicit long-range electrostatics. PET-MAD's energies favour large dipoles more than r²SCAN's do, so it probably exaggerates differences between layers. The slab's free faces can set its gap. The melt's height is fixed by an assumed volume for each oxide, which the added thickness mostly repeats.", "note": "This is one small glass. Its step scatters from glass to glass by 0.6 to 1.2 V, depending on the layer, so only the mean of many is a prediction. A state's shares are as the DFT code divides it among the atoms, and another division would give other shares.", "zero_of_the_shifts": "The blank only adds HfO₂ to HfO₂, which should shift nothing, yet its vacuum step lies 0.26 ± 0.05 V from that of the stack with no layer, for an unknown cause. So the zero of these shifts is unsure by about that much, and those from the blank were mostly more negative than the measured ones. This layer's mean shift is negative from the blank and positive from the stack with no layer, so the calculation doesn't show which way it moves a threshold.", "threshold_shift_of_all_cells_V": {"mean": -0.062, "standard_error": 0.082, "cells": 128, "mean_from_the_stack_with_no_layer": 0.203}, "r2SCAN": {"vacuum_step_hafnia_less_silica_eV": -1.296, "slab_gap_eV": 3.495, "highest_filled_state_shares": {"O": 0.95, "Si": 0.0, "Hf": 0.03, "Mg": 0.0, "Nb": 0.01}, "lowest_empty_state_shares": {"O": 0.34, "Si": 0.01, "Hf": 0.03, "Mg": 0.01, "Nb": 0.62}, "threshold_shift_V": -0.481, "largest_force_left_eV_per_angstrom": 0.075, "dopants": {"Mg": {"effective_coordination_number": 3.97, "oxygen_bond_angstrom": 2.014, "share_of_its_oxygens_on_Si": 0.5, "share_of_its_oxygens_on_Hf": 0.36}, "Nb": {"effective_coordination_number": 4.49, "oxygen_bond_angstrom": 1.928, "share_of_its_oxygens_on_Si": 0.32, "share_of_its_oxygens_on_Hf": 0.58}}, "Si_O_Si_bridges": 43, "oxygens_on_one_Si": 11, "O_O_bonds": 0}, "structure_from_the_learned_potentials": {"cell_angstrom": [10.5, 10.5, 29.0], "elements": "O O Si O Si Si Si O O O O Si O O O O O O O Si O Si O Si O Si Si O O Si O Si O O O O O Si O O Si O Si Si O O Si O O O O Si Si O O O Si O Si O O O O O O O O Si O Si Si O O O O O Hf O O Hf Hf Hf O O Hf O O O O O Hf O O Hf Hf Hf Hf O O O O O Hf O Hf O O O Hf O O O O O O O Hf Hf Hf Hf Hf O Hf Hf O O O O O O Hf O O Hf O O O Hf O O Hf O O O O Mg O Nb Nb O Mg Nb O O O O O O O O Nb O Mg Mg O O", "tags": "1010111001001001011010101001001001000011101110100000010011100111011000101121211111112112222112121211112112212112222211111121211111112111122111111111111111111111111111", "positions_angstrom": [[3.774, 1.371, 9.929], [4.858, 1.587, 7.528], [4.868, 6.688, 9.437], [4.294, 5.002, 6.607], [0.454, 3.078, 11.281], [3.264, 2.248, 11.521], [2.504, 9.415, 14.97], [9.667, 4.363, 6.011], [8.791, 8.791, 8.154], [1.928, 2.845, 10.685], [9.619, 6.216, 7.674], [8.195, 3.984, 6.632], [4.124, 5.673, 10.435], [8.882, 0.385, 5.06], [7.023, 5.058, 6.276], [10.076, 3.752, 10.114], [2.601, 3.229, 5.795], [2.417, 1.099, 12.365], [7.559, 2.793, 10.601], [2.325, 1.642, 5.896], [1.375, 8.886, 16.053], [7.65, 1.052, 5.906], [3.129, 9.257, 11.302], [9.894, 7.629, 8.411], [6.293, 10.115, 10.796], [5.708, 5.776, 6.863], [1.197, 8.036, 6.135], [9.779, 6.304, 12.371], [0.794, 8.129, 7.732], [0.125, 5.529, 6.58], [5.485, 7.863, 10.357], [8.999, 10.402, 8.16], [2.305, 1.253, 7.499], [4.484, 6.228, 13.071], [0.942, 1.291, 5.153], [7.701, 0.554, 7.458], [5.988, 5.991, 8.451], [3.509, 1.893, 8.406], [9.228, 0.37, 9.683], [7.971, 7.866, 11.138], [3.592, 5.428, 11.97], [0.524, 9.231, 5.282], [6.567, 8.614, 11.332], [2.006, 10.027, 12.088], [0.718, 6.11, 14.362], [8.339, 3.732, 8.228], [0.752, 5.601, 12.821], [3.242, 3.494, 8.415], [4.696, 9.592, 6.972], [5.389, 7.23, 6.202], [7.774, 2.646, 5.853], [4.857, 0.524, 6.27], [4.173, 8.086, 6.879], [8.163, 5.394, 10.38], [3.883, 7.493, 8.373], [3.593, 0.827, 5.287], [8.456, 3.847, 9.854], [1.69, 9.397, 13.569], [8.988, 6.644, 10.947], [1.544, 5.079, 7.24], [6.196, 0.616, 5.372], [0.539, 4.023, 12.613], [3.549, 3.818, 12.278], [10.113, 7.249, 9.958], [0.556, 6.672, 5.514], [10.155, 1.767, 11.778], [2.072, 6.054, 12.036], [10.387, 0.167, 5.64], [2.803, 8.039, 6.019], [2.924, 4.26, 7.01], [9.753, 0.311, 11.223], [10.269, 0.291, 7.25], [5.092, 2.749, 20.642], [8.561, 1.003, 21.129], [6.149, 4.513, 22.117], [5.652, 0.441, 17.987], [1.874, 6.26, 23.093], [5.163, 6.288, 20.601], [2.5, 6.12, 17.28], [1.935, 6.303, 19.19], [6.994, 5.863, 17.126], [8.699, 2.715, 15.684], [8.91, 4.418, 14.651], [8.548, 7.878, 21.05], [9.559, 1.011, 22.871], [7.577, 2.683, 19.483], [10.375, 2.382, 19.095], [6.147, 1.013, 22.124], [8.345, 2.761, 23.218], [3.204, 8.011, 23.055], [7.037, 6.266, 21.498], [3.76, 8.41, 14.971], [9.649, 6.626, 16.404], [1.874, 9.757, 23.097], [4.113, 8.02, 21.196], [7.037, 2.762, 21.499], [1.966, 2.846, 19.08], [8.343, 6.255, 23.214], [8.841, 0.522, 15.0], [0.378, 7.494, 18.857], [2.926, 1.054, 19.625], [3.276, 4.568, 19.243], [9.561, 4.512, 22.858], [2.93, 0.47, 15.252], [6.138, 2.367, 17.814], [3.2, 1.009, 23.044], [0.122, 2.753, 22.155], [6.132, 4.038, 13.527], [7.037, 9.763, 21.502], [8.532, 4.493, 21.104], [2.665, 6.267, 21.208], [8.342, 9.757, 23.224], [0.122, 6.259, 22.158], [0.121, 9.757, 22.166], [6.146, 8.013, 22.125], [0.834, 4.506, 23.931], [4.146, 4.52, 21.197], [4.149, 1.008, 21.256], [7.015, 9.758, 17.279], [9.206, 4.164, 19.156], [3.881, 4.562, 17.074], [8.214, 6.016, 19.023], [9.559, 8.011, 22.867], [8.96, 7.981, 18.961], [3.202, 4.513, 23.043], [6.527, 2.584, 15.762], [5.802, 4.504, 17.981], [2.564, 9.699, 21.221], [9.089, 9.419, 17.454], [3.057, 8.122, 19.324], [5.316, 7.311, 14.487], [5.072, 9.766, 20.714], [0.834, 1.011, 23.94], [9.089, 0.808, 19.112], [8.453, 4.058, 17.237], [7.682, 9.725, 19.511], [5.071, 6.046, 16.142], [1.873, 2.758, 23.091], [0.833, 8.006, 23.938], [0.086, 10.054, 19.52], [1.974, 9.862, 19.158], [8.085, 1.293, 17.379], [4.796, 1.849, 12.181], [2.576, 2.937, 21.193], [0.63, 4.719, 19.414], [4.443, 9.959, 10.22], [9.016, 8.366, 14.342], [5.244, 2.684, 14.015], [2.042, 1.989, 16.086], [7.234, 6.475, 15.1], [6.658, 1.41, 11.498], [9.108, 6.399, 14.685], [0.567, 9.895, 11.307], [6.538, 9.281, 15.385], [6.317, 8.528, 12.952], [1.664, 0.962, 17.597], [8.538, 10.329, 12.197], [4.117, 2.594, 17.707], [3.735, 3.235, 15.216], [1.912, 3.608, 17.162], [7.657, 10.043, 13.934], [6.611, 1.072, 13.606], [1.205, 6.902, 16.12], [10.016, 9.496, 15.71], [6.999, 7.774, 17.796], [0.304, 2.201, 15.511]]}, "structure_after_r2SCAN": {"cell_angstrom": [10.5, 10.5, 29.0], "elements": "O O Si O Si Si Si O O O O Si O O O O O O O Si O Si O Si O Si Si O O Si O Si O O O O O Si O O Si O Si Si O O Si O O O O Si Si O O O Si O Si O O O O O O O O Si O Si Si O O O O O Hf O O Hf Hf Hf O O Hf O O O O O Hf O O Hf Hf Hf Hf O O O O O Hf O Hf O O O Hf O O O O O O O Hf Hf Hf Hf Hf O Hf Hf O O O O O O Hf O O Hf O O O Hf O O Hf O O O O Mg O Nb Nb O Mg Nb O O O O O O O O Nb O Mg Mg O O", "tags": "1010111001001001011010101001001001000011101110100000010011100111011000101121211111112112222112121211112112212112222211111121211111112111122111111111111111111111111111", "positions_angstrom": [[3.678, 1.331, 9.92], [4.858, 1.587, 7.528], [4.849, 6.661, 9.42], [4.294, 5.002, 6.607], [0.423, 3.124, 11.299], [3.216, 2.253, 11.488], [2.55, 9.514, 14.999], [9.667, 4.363, 6.011], [8.791, 8.791, 8.154], [1.875, 2.851, 10.67], [9.619, 6.216, 7.674], [8.195, 3.984, 6.632], [4.066, 5.63, 10.366], [8.882, 0.385, 5.06], [7.023, 5.058, 6.276], [10.042, 3.81, 10.148], [2.601, 3.229, 5.795], [2.357, 1.164, 12.408], [7.527, 2.812, 10.573], [2.325, 1.642, 5.896], [1.497, 9.025, 16.181], [7.65, 1.052, 5.906], [3.065, 9.269, 11.519], [9.894, 7.629, 8.411], [6.22, 10.1, 10.637], [5.708, 5.776, 6.863], [1.197, 8.036, 6.135], [9.782, 6.336, 12.327], [0.794, 8.129, 7.732], [0.125, 5.529, 6.58], [5.422, 7.811, 10.387], [8.999, 10.402, 8.16], [2.305, 1.253, 7.499], [4.487, 6.23, 12.976], [0.942, 1.291, 5.153], [7.701, 0.554, 7.458], [5.988, 5.991, 8.451], [3.509, 1.893, 8.406], [9.264, 0.433, 9.647], [7.963, 7.888, 11.05], [3.569, 5.427, 11.913], [0.524, 9.231, 5.282], [6.556, 8.631, 11.221], [1.911, 10.093, 12.203], [0.683, 6.202, 14.363], [8.339, 3.732, 8.228], [0.75, 5.647, 12.835], [3.242, 3.494, 8.415], [4.696, 9.592, 6.972], [5.389, 7.23, 6.202], [7.774, 2.646, 5.853], [4.857, 0.524, 6.27], [4.173, 8.086, 6.879], [8.128, 5.421, 10.358], [3.883, 7.493, 8.373], [3.593, 0.827, 5.287], [8.428, 3.871, 9.849], [1.502, 9.562, 13.724], [8.979, 6.66, 10.906], [1.544, 5.079, 7.24], [6.196, 0.616, 5.372], [0.554, 4.064, 12.63], [3.537, 3.817, 12.227], [10.136, 7.249, 9.95], [0.556, 6.672, 5.514], [10.109, 1.817, 11.797], [2.062, 6.075, 12.024], [10.387, 0.167, 5.64], [2.803, 8.039, 6.019], [2.924, 4.26, 7.01], [9.719, 0.374, 11.198], [10.269, 0.291, 7.25], [5.303, 2.706, 20.258], [8.787, 0.956, 20.789], [6.36, 4.475, 21.788], [5.699, 0.471, 17.82], [2.086, 6.221, 22.765], [5.354, 6.254, 20.295], [2.586, 6.134, 17.029], [2.067, 6.26, 18.95], [7.103, 5.889, 16.901], [8.714, 2.781, 15.42], [8.871, 4.495, 14.428], [8.773, 7.875, 20.713], [9.771, 0.972, 22.543], [7.754, 2.69, 19.194], [10.508, 2.368, 18.8], [6.359, 0.974, 21.796], [8.557, 2.722, 22.89], [3.415, 7.973, 22.727], [7.248, 6.227, 21.17], [3.743, 8.47, 14.826], [9.39, 6.628, 16.326], [2.086, 9.718, 22.769], [4.304, 7.994, 20.873], [7.249, 2.723, 21.171], [2.155, 2.799, 18.79], [8.555, 6.216, 22.886], [8.844, 0.591, 14.772], [0.473, 7.348, 18.348], [3.093, 0.993, 19.301], [3.42, 4.596, 18.961], [9.773, 4.473, 22.53], [3.082, 0.542, 15.162], [6.192, 2.398, 17.648], [3.411, 0.97, 22.716], [0.334, 2.714, 21.827], [6.173, 4.04, 13.281], [7.249, 9.724, 21.174], [8.742, 4.432, 20.813], [2.873, 6.239, 20.909], [8.554, 9.718, 22.896], [0.333, 6.22, 21.83], [0.333, 9.718, 21.838], [6.358, 7.974, 21.797], [1.046, 4.468, 23.603], [4.361, 4.488, 20.876], [4.342, 0.954, 20.915], [7.08, 9.813, 17.112], [9.37, 4.142, 18.878], [3.968, 4.618, 16.83], [8.234, 5.989, 18.867], [9.771, 7.973, 22.539], [9.077, 7.94, 18.594], [3.413, 4.474, 22.715], [6.527, 2.669, 15.575], [5.91, 4.517, 17.735], [2.781, 9.67, 20.898], [9.197, 9.47, 17.149], [3.18, 8.084, 19.016], [5.297, 7.379, 14.342], [5.282, 9.722, 20.389], [1.046, 0.973, 23.612], [9.296, 0.766, 18.774], [8.563, 4.057, 16.995], [7.839, 9.718, 19.198], [5.159, 6.13, 15.981], [2.085, 2.719, 22.763], [1.044, 7.967, 23.61], [0.276, 9.961, 19.167], [2.15, 9.839, 18.741], [8.103, 1.287, 17.137], [4.764, 1.833, 12.064], [2.805, 2.883, 20.872], [0.781, 4.687, 19.201], [4.305, 9.924, 10.307], [9.047, 8.443, 14.202], [5.262, 2.734, 13.853], [2.08, 2.121, 15.804], [7.208, 6.537, 14.798], [6.627, 1.38, 11.379], [9.06, 6.489, 14.508], [0.513, 9.939, 11.367], [6.52, 9.305, 15.238], [6.307, 8.586, 12.833], [1.737, 1.085, 17.335], [8.429, 10.377, 12.041], [4.148, 2.64, 17.497], [3.741, 3.342, 15.012], [1.961, 3.673, 16.912], [7.61, 10.074, 13.812], [6.562, 1.092, 13.485], [1.035, 6.996, 16.263], [10.168, 9.676, 15.407], [7.115, 7.792, 17.56], [0.312, 2.261, 15.265]]}, "run_times": ["melt and quench of 2 cells with the learned potential PET-MAD, 64 runs (166 atoms): 3,460 to 5,289 s each on 4 vCPUs (AMD EPYC).", "r²SCAN relaxation, 128 runs (166 atoms): 103 to 1,461 s each on 16 vCPUs (AMD EPYC, Intel Xeon).", "HSE06 single point, 4 runs (166 atoms): 423 to 511 s each on 16 vCPUs (AMD EPYC)."]}